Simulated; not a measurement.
{"formula": "BaCm2Si2S8", "space_group": "Cc", "property": "electric field gradients and quadrupole couplings", "method": {"name": "r²SCAN", "program": "dft", "known_error": "In our tests on 74 crystals, none a known magnet or with a U, 83 quadrupole couplings lay typically 10% from the measured ones, but small ones can be far off, and in four salts with nearly degenerate d orbitals Fe's Mössbauer splittings were mostly 1.6 to 3 times too large."}, "notes": ["The gradients are for atoms at rest. Vzz is the tensor's principal value of largest size. A coupling is the size of eQVzz/h, for the isotope's tabulated quadrupole moment Q (Stone, IAEA, INDC(NDS)-0833, 2021). A site's number counts its element's sites in the structure's order.", "Spin–orbit coupling is left out, which can move the gradients at and beside Cm. In our tests it moved some heavy elements' by next to nothing, and Bi's in Bi₂Se₃ by over half.", "The gradients are those of the magnetic state, whose order, uneven filling of the orbitals or slight distortion can give a site a gradient or an asymmetry that the structure's symmetry forbids. Where it makes a site's atoms differ, the largest is given. An NQR line leaves out the hyperfine field of that order, which would split it.", "The remaining notes are on the crystal's structure and ground state.", "Nearly all the compounds of Cm from which the hull is built are copies of like elements' compounds, so a missing competing phase is likelier than usual.", "The gap in r²SCAN is typically 20 to 30% too narrow, by our tests.", "With spin–orbit coupling a gap in r²SCAN is usually too narrow, so it needn't be nearer the real one than the gap without.", "r²SCAN can choose the wrong magnetic order, or give one to a crystal that really has none."], "caution": "Some of these results are doubtful; see the notes after them.", "values": {"sites": {"Ba": {"Vzz_1e21_V_per_m2": 5.96, "asymmetry": 0.45, "isotope": "137Ba", "quadrupole_coupling_size_MHz": 34.0, "highest_NQR_line_MHz": 17.6}, "Cm1": {"Vzz_1e21_V_per_m2": null}, "Cm2": {"Vzz_1e21_V_per_m2": null}, "Si1": {"Vzz_1e21_V_per_m2": -1.72, "asymmetry": 0.55}, "Si2": {"Vzz_1e21_V_per_m2": 1.05, "asymmetry": 0.69}, "S1": {"Vzz_1e21_V_per_m2": 8.28, "asymmetry": 0.45, "Vzz_axis": "towards a neighbouring Si", "isotope": "33S", "quadrupole_coupling_size_MHz": 13.9, "highest_NQR_line_MHz": 7.18}, "S2": {"Vzz_1e21_V_per_m2": 9.29, "asymmetry": 0.17, "Vzz_axis": "towards a neighbouring Si", "isotope": "33S", "quadrupole_coupling_size_MHz": 15.6, "highest_NQR_line_MHz": 7.83}, "S3": {"Vzz_1e21_V_per_m2": 9.72, "asymmetry": 0.44, "Vzz_axis": "towards a neighbouring Si", "isotope": "33S", "quadrupole_coupling_size_MHz": 16.3, "highest_NQR_line_MHz": 8.41}, "S4": {"Vzz_1e21_V_per_m2": 8.7, "asymmetry": 0.24, "Vzz_axis": "towards a neighbouring Si", "isotope": "33S", "quadrupole_coupling_size_MHz": 14.6, "highest_NQR_line_MHz": 7.37}, "S5": {"Vzz_1e21_V_per_m2": 9.49, "asymmetry": 0.2, "Vzz_axis": "towards a neighbouring Si", "isotope": "33S", "quadrupole_coupling_size_MHz": 15.9, "highest_NQR_line_MHz": 8.02}, "S6": {"Vzz_1e21_V_per_m2": 10.0, "asymmetry": 0.53, "Vzz_axis": "towards a neighbouring Si", "isotope": "33S", "quadrupole_coupling_size_MHz": 16.8, "highest_NQR_line_MHz": 8.79}, "S7": {"Vzz_1e21_V_per_m2": 8.21, "asymmetry": 0.45, "Vzz_axis": "towards a neighbouring Si", "isotope": "33S", "quadrupole_coupling_size_MHz": 13.8, "highest_NQR_line_MHz": 7.12}, "S8": {"Vzz_1e21_V_per_m2": 9.51, "asymmetry": 0.58, "Vzz_axis": "towards a neighbouring Si", "isotope": "33S", "quadrupole_coupling_size_MHz": 16.0, "highest_NQR_line_MHz": 8.41}}}, "structure": {"cell": {"a": 15.428, "b": 9.284, "c": 10.29, "beta": 119.75}, "sites": [["Ba", "4a", 0, 0.0678, 0], ["Cm", "4a", 0.17, 0.4022, 0.5048], ["Cm", "4a", 0.3241, 0.0647, 0.0127], ["Si", "4a", 0.2409, 0.2665, 0.235], ["Si", "4a", 0.4068, 0.2254, 0.7732], ["S", "4a", 0.1689, 0.2648, 0.9959], ["S", "4a", 0.1736, 0.1426, 0.3385], ["S", "4a", 0.2328, 0.481, 0.2985], ["S", "4a", 0.2591, 0.1496, 0.7035], ["S", "4a", 0.3818, 0.1744, 0.3063], ["S", "4a", 0.3876, 0.4305, 0.6752], ["S", "4a", 0.4892, 0.2206, 0.0123], ["S", "4a", 0.4895, 0.0952, 0.7054]], "relaxed_in": "r²SCAN", "starting_structure": "a guess, made by putting other elements into another crystal's structure, with its cell estimated from like compounds, by learned potentials and a fit to DFT's volumes"}, "ground_state": {"method": "r²SCAN", "program": "dft", "energy_above_hull_meV_per_atom": 0, "magnetic_order": "ferromagnetic", "kind_of_order_is_decided_in_this_method": false}, "notes_on_the_results": {"notes": ["In 10²¹ V/m², Vzz comes out as −23.4 (asymmetry 0.80) at Cm1 and −30.7 (asymmetry 0.22) at Cm2. That isn't given as a value, since the f shell may be partly filled, and this calculation can't be relied on for which of its orbitals are filled.", "By Löwdin's projections, S3's p orbital along the axis of Vzz holds 1.37 electrons, and the two across it 1.65 each on average; S6's p orbital along the axis of Vzz holds 1.37 electrons, and the two across it 1.66 each on average; S8's p orbital along the axis of Vzz holds 1.36 electrons, and the two across it 1.64 each on average. These counts move charge from anions to cations, so they compare only between sites with like neighbours, and to about 0.03 electron. In our tests such counts followed large changes of a gradient, but not always those of about 10%.", "Where the asymmetry is near 1, Vzz's sign and axis say little.", "The remaining notes are on the crystal's structure and ground state.", "The magnetic order is undecided, since the lowest states are too close to rank with confidence."]}, "run_times": {"this_property": ["r²SCAN single point with electric field gradients (26 atoms, 4×4×4 k-mesh, spin-polarised): 3.5 min on 16 vCPUs (Intel Xeon).", "r²SCAN single point (26 atoms, 4×4×4 k-mesh, spin-polarised): 3.3 min on 16 vCPUs (Intel Xeon).", "Together these used 1.8 vCPU-hours."]}}